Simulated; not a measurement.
{"formula": "CaAg4", "space_group": "I4/m", "property": "relaxed structure and formation energy", "method": {"name": "r²SCAN", "program": "dft", "known_error": "On alloys and other crystals with few anions or none in our tests, it missed measured formation enthalpies by 0.05 eV per atom and volumes by 1.5% on average. Its competing phases and elements may have used any of our builds. Put on one zero, their energies agreed within 0.13 meV per atom in nine of ten, but about one magnetic run in fifty ended in another state."}, "notes": ["A learned potential took the relaxation's first steps, and DFT finished it. No distortion of lower symmetry was looked for, except any that an order of spins or orbitals brings, so the crystal may be unstable against one.", "The hull is built from a list of measured and predicted phases of these elements, in the same method. Most of those were relaxed by a learned potential and then loosely by DFT, which in a few left the potential's cell as it was.", "In our tests the cohesive energies of 22 transition metals missed by 0.4 eV per atom on average, and a compound carries its elements' errors in proportion.", "The states at the Fermi level are averaged over about 0.1 eV.", "The formation energy is relative to fcc Ca and fcc Ag.", "Our list of phases has no other structure of this formula, so none was compared."], "values": {"formation_energy_eV_per_atom": -0.151, "energy_above_hull_meV_per_atom": 45, "cohesive_energy_eV_per_atom": 2.86, "band_gap_eV": 0.0, "states_at_fermi_level_per_eV_per_atom": 0.34, "unenhanced_sommerfeld_coefficient_mJ_per_K2_per_mol_of_atoms": 0.81, "density_g_per_cm3": 7.98, "volume_Å3_per_atom": 19.63, "magnetic_order": "none", "dimensions_of_bonding": 3, "is_polar": false, "nearest_neighbours_Å": {"Ag–Ag": 2.81, "Ca–Ag": 3.06}, "neighbours": {"Ca": "12 Ag (8 at 3.06 and 4 at 3.07 Å) [cuboctahedron]", "Ag": "9 Ag at 2.81 to 3.23 Å and 3 Ca (2 at 3.06 and 1 at 3.07 Å) [cuboctahedron]"}, "lowest_mixture_of_other_formulas": [{"formula": "Ca2Ag7", "space_group": "Cmcm", "share_of_atoms": 0.9, "formation_energy_eV_per_atom": -0.218, "structure_is_from": "the Materials Project"}, {"formula": "Ag", "share_of_atoms": 0.1}], "energy_above_that_mixture_meV_per_atom": 45}, "structure": {"cell": {"a": 6.652, "c": 4.436}, "sites": [["Ca", "2a", 0, 0, 0], ["Ag", "8h", 0.1949, 0.4179, 0]], "relaxed_in": "r²SCAN", "before_relaxation": {"source": "a calculated one from the Alexandria database", "space_group": "I4/m", "cell": {"a": 6.776, "c": 4.405}, "sites": [["Ca", "2a", 0, 0, 0], ["Ag", "8h", 0.1946, 0.4127, 0]]}}, "notes_on_the_results": {"notes": ["The relaxed crystal is itself among the listed phases, one from Alexandria.", "No lower state came from starting with parallel spins."]}, "run_times": {"relaxation_and_ground_state": ["The learned potential PET-MAD, first guess at the structure, which DFT may not use (5 atoms): 11 s on 4 vCPUs (AMD EPYC).", "r²SCAN single point, 5 runs (5 atoms): from 7 s (96 k-points, spin-polarised) to 18 s (1,215 k-points) on 4 vCPUs (AMD EPYC), summing to 50 s.", "r²SCAN relaxation (5 atoms, 384 k-points, 5 steps): 16 s on 4 vCPUs (AMD EPYC).", "r²SCAN single point with band energies (5 atoms, 500 k-points, bands at 368 k-points): 17 s on 4 vCPUs (AMD EPYC).", "Together these used 6.3 vCPU-minutes."]}}